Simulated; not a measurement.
{"formula": "Sr2TiO4", "space_group": "I4/mmm", "property": "the gap and the moments in a hybrid functional", "method": {"name": "a hybrid functional, starting from the crystal as relaxed in r²SCAN", "program": "dft", "settings": {"hybrid": "B3LYP"}, "run_in": "B3LYP", "as_run": ["The DFT code calculated the crystal as relaxed in r²SCAN, with no atom moved, in B3LYP, which has 20% exact exchange at every range, with parameters fitted to molecules."], "in_general": "Bands and any moments are made self-consistent in the hybrid from the ground state's magnetic order, with atoms held and without spin–orbit coupling. The less a crystal screens, the more exact exchange it needs. In our tests against 125 nonmagnetic solids' measured gaps, HSE06 was mostly nearer where PBE0 gave under 5 eV, which averaged 0.5 too wide. PBE0 was nearer above. Beyond 6.5 eV both fell short. The DFT code gives the levels and the moments, and our own scripts find the band edges among them."}, "notes": ["The DFT code calculated the crystal as relaxed in r²SCAN, with no atom moved, in B3LYP, which has 20% exact exchange at every range, with parameters fitted to molecules."], "structure": {"cell": {"a": 3.889, "c": 12.586}, "sites": [["Sr", "4e", 0, 0, 0.3547], ["Ti", "2a", 0, 0, 0], ["O", "4c", 0, 0.5, 0], ["O", "4e", 0, 0, 0.1578]], "relaxed_in": "r²SCAN", "starting_structure": "a measured one from the Crystallography Open Database"}, "values": {"band_gap_by_B3LYP_in_eV": 3.83}, "notes_on_the_results": {"notes": ["Band gap (B3LYP): 3.83 eV, indirect, from the zone-boundary point k = (0.5, 0.5, 0) to Γ. The least direct gap is 4.00 eV, at Γ. r²SCAN's own gap is 2.43 eV, and its least direct gap is 2.59 eV. Here k is in the reciprocal axes of the conventional cell."]}, "run_times": {"this_calculation": ["B3LYP single point with band energies (7 atoms, 147 k-points, bands at 7 k-points): 62 s on 16 vCPUs (AMD EPYC)."]}}